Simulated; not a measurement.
{"formula": "Li5US5", "space_group": "C2/m", "property": "effective masses", "method": {"name": "r²SCAN without spin–orbit coupling or phonons, as the bare bands' conductivity masses, averaged over each edge's carriers at 300 K", "program": "The DFT code and BoltzTraP2 26.3.1"}, "notes": ["A carrier's mass is the harmonic mean over directions.", "The distance to the next band is the least at one k-point, among the states within 0.1 eV of the edge.", "The masses are averaged over magnetic domains.", "The moments are held in their order, which a real crystal may have lost at 300 K. Another order, even of nearly the same energy, can halve or double a heavy mass.", "Values are capped at 50 mₑ. A heavier mass is only rough, and the interpolation's noise can make it far too light.", "In reality an actinide's 5f bands are much changed by spin–orbit coupling and by correlation, which are left out, so the figures for any edge that is made of them are only a rough guide.", "The remaining notes are on the crystal's structure and ground state.", "A partly filled 5f shell has several states in r²SCAN, and a calculation can end in one that is up to 0.1 eV per atom above the lowest, with another gap and another ranking of the magnetic orders.", "The ground state's moments on uranium are the spins alone, without the orbital moments that spin–orbit coupling brings. The real moments on uranium, and their order, may be quite different, or they may vanish.", "r²SCAN puts the filled 5f levels of uranium too high and the empty ones too low, so the real gap may be much wider than r²SCAN's.", "With spin–orbit coupling a gap in r²SCAN is usually too narrow, so it needn't be nearer the real one than the gap without.", "r²SCAN can choose the wrong magnetic order, or give one to a crystal that really has none."], "caution": "Some of these results are doubtful; see the notes after them.", "structure": {"cell": {"a": 12.111, "b": 5.259, "c": 7.362, "beta": 109.87}, "sites": [["Li", "2a", 0, 0, 0], ["Li", "4i", 0.3054, 0, 0.177], ["Li", "4i", 0.3099, 0, 0.6334], ["U", "2c", 0, 0, 0.5], ["S", "2d", 0, 0.5, 0.5], ["S", "4i", 0.1503, 0, 0.3191], ["S", "4i", 0.1683, 0, 0.8279]], "relaxed_in": "r²SCAN", "starting_structure": "a calculated one from the Alexandria database"}, "values": {"electron_mass_mₑ": 7.9, "electron_masses_by_direction_mₑ": {"along b": 4.8, "at 21° from [101]": 7.2, "at 8° from [10−1]": 32}, "electron_density_of_states_mass_mₑ": 7.3, "effective_density_of_conduction_states_at_300_K_per_cm3": 4.9e+20, "distance_to_the_next_conduction_band_of_its_spin_eV": 0.0, "hole_mass_mₑ": "over 50", "hole_masses_by_direction_mₑ": {"along a": "over 50", "along b": "over 50", "normal to the ab plane": "over 50"}, "hole_density_of_states_mass_mₑ": 29, "effective_density_of_valence_states_at_300_K_per_cm3": 4e+21, "distance_to_the_next_valence_band_of_its_spin_eV": 0.4}, "ground_state": {"method": "r²SCAN", "program": "dft", "energy_above_hull_meV_per_atom": 29, "magnetic_order": "antiferromagnetic"}, "notes_on_the_results": {"notes": ["Holes: 1300 mₑ along a, 6000 along b and 14000 normal to the ab plane, with a harmonic mean of 3000. Their density-of-states mass, with all bands and valleys, is 29.3 mₑ. At the edge's own wavevector, the next band of its spin lies 0.61 eV lower. Among the states within 0.1 eV of the edge, that vertical distance falls to about 0.40 eV.", "HSE06 puts a band edge in another valley, so the masses may differ from these.", "The gap of these bands, 1.39 eV, is well under HSE06's, 2.60, so their edges may be other states than the real ones, or have other shapes.", "The magnetic cell is twice as large as the crystal's primitive cell. That folds the bands, so the next band can be the same one, brought from another wavevector."], "on_the_method": {"known_error": "We have no test on magnets or on bands as narrow as its electrons' and holes', whose masses depend strongly on the functional, and whose real carriers often hop as small polarons."}}, "run_times": {"this_property": ["r²SCAN single point with band energies, 6 runs (22 atoms, 120 k-points, spin-polarised): from 22 s (bands at 1 k-point) to 66 s (bands at 320 k-points) on 16 vCPUs (AMD EPYC), summing to 4.4 min.", "BoltzTraP2, band interpolation and Boltzmann transport (22 atoms, 16 bands, 378 irreducible k-points): 9 s on 4 vCPUs (AMD EPYC).", "Together these used 71 vCPU-minutes."]}}